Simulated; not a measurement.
{"formula": "Sr2N2S", "space_group": "C2/c", "property": "relaxed structure and formation energy", "method": {"name": "r²SCAN", "program": "dft", "known_error": "On compounds other than oxides and halides in our tests, it missed measured formation enthalpies by 0.06 eV per atom and volumes by 1.6% on average. Its competing phases and elements may have used any of our builds. Put on one zero, their energies agreed within 0.13 meV per atom in nine of ten, but about one magnetic run in fifty ended in another state."}, "notes": ["A learned potential took the relaxation's first steps, and DFT finished it. No distortion of lower symmetry was looked for, except any that an order of spins or orbitals brings, so the crystal may be unstable against one.", "The hull is built from a list of measured and predicted phases of these elements, in the same method. Most of those were relaxed by a learned potential and then loosely by DFT, which in a few left the potential's cell as it was.", "Our list of phases has no other structure of this formula, so none was compared.", "Its gap is called direct or indirect in the zone of the magnetic cell, which is twice as large as the crystal's primitive cell and folds its bands.", "r²SCAN can choose the wrong magnetic order, or give one to a crystal that really has none."], "caution": "Some of these results are doubtful; see the notes after them.", "values": {"formation_energy_eV_per_atom": -1.339, "energy_above_hull_meV_per_atom": 40, "cohesive_energy_eV_per_atom": 4.56, "band_gap_eV": 0.78, "gap_is_direct": false, "least_direct_gap_eV": 0.93, "density_g_per_cm3": 3.79, "volume_Å3_per_atom": 20.61, "magnetic_order": "antiferromagnetic", "kind_of_order_is_decided_in_this_method": true, "net_moment_μB_per_formula_unit": 0.0, "dimensions_of_bonding": 3, "is_polar": false, "nearest_neighbours_Å": {"N–N": 1.25, "Sr–N": 2.48, "Sr–S": 2.97}, "neighbours": {"Sr": "5 N at 2.48 to 3.00 Å and 3 S (2 at 2.97 and 1 at 3.04 Å)", "N": "1 N at 1.25 Å and 5 Sr at 2.48 to 3.00 Å", "S": "6 Sr (4 at 2.97 and 2 at 3.04 Å)"}, "lowest_mixture_of_other_formulas": [{"formula": "SrN2", "space_group": "I4/mmm", "share_of_atoms": 0.6, "formation_energy_eV_per_atom": -0.654, "structure_is_from": "the Materials Project"}, {"formula": "SrS", "space_group": "Fm-3m", "share_of_atoms": 0.4, "formation_energy_eV_per_atom": -2.464, "structure_is_from": "the Materials Project"}], "energy_above_that_mixture_meV_per_atom": 40}, "structure": {"cell": {"a": 14.06, "b": 4.204, "c": 7.16, "beta": 103.03}, "sites": [["Sr", "8f", 0.1293, 0.2182, 0.1393], ["N", "8f", 0.2268, 0.3558, 0.5317], ["S", "4e", 0, 0.7298, 0.25]], "relaxed_in": "r²SCAN", "before_relaxation": {"source": "a calculated one from the Alexandria database", "space_group": "C2/c", "cell": {"a": 14.189, "b": 4.238, "c": 7.172, "beta": 103.37}, "sites": [["Sr", "8f", 0.1277, 0.2312, 0.1422], ["N", "8f", 0.2269, 0.3537, 0.532], ["S", "4e", 0, 0.7383, 0.25]]}}, "notes_on_the_results": {"notes": ["Through its 5 N and 3 S, Sr shares faces with 4 Sr, edges with 10 Sr, and corners with 3 Sr.", "The formation energy is relative to fcc Sr (ferromagnetic in r²SCAN, unlike the real metal; the moments lower that metal by about 8 meV per Sr atom), N₂ molecules and orthorhombic S₈.", "In its magnetic order, a distortion shifts atoms by up to 0.02 Å, which is averaged out in the structure that is given.", "Where a spin is spread over several atoms, as here, the gap in r²SCAN was typically about half of HSE06's in our tests."]}, "run_times": {"relaxation_and_ground_state": ["The learned potential PET-MAD, first guess at the structure, which DFT may not use (10 atoms): 10 s on 4 vCPUs (Intel Xeon).", "r²SCAN single point, 2 runs (10 atoms): 13 s (160 k-points, light settings) and 16 s (60 k-points, spin-polarised) on 4 vCPUs (AMD EPYC).", "r²SCAN single point, 11 runs (spin-polarised): from 8 s (10 atoms, 160 k-points, light settings) to 31 s (20 atoms, 144 k-points) on 16 vCPUs (AMD EPYC), summing to 2.9 min.", "r²SCAN relaxation, 5 runs (spin-polarised): from 21 s (10 atoms, 225 k-points, 5 steps) to 44 s (20 atoms, 144 k-points, 2 steps) on 16 vCPUs (AMD EPYC), summing to 2.4 min.", "r²SCAN single point with band energies, 3 runs (20 atoms, 144 k-points, spin-polarised): from 49 s (bands at 30 k-points) to 81 s (bands at 195 k-points) on 16 vCPUs (AMD EPYC), summing to 3.2 min.", "Together these used 2.3 vCPU-hours."]}}